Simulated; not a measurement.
{"formula": "Ta4VGe3", "space_group": "I4/mcm", "property": "electric field gradients and quadrupole couplings", "method": {"name": "r²SCAN", "program": "dft", "known_error": "In our tests on 74 crystals, none a known magnet or with a U, 83 quadrupole couplings lay typically 10% from the measured ones, but small ones can be far off, and in four salts with nearly degenerate d orbitals Fe's Mössbauer splittings were mostly 1.6 to 3 times too large."}, "notes": ["The gradients are for atoms at rest. Vzz is the tensor's principal value of largest size. A coupling is the size of eQVzz/h, for the isotope's tabulated quadrupole moment Q (Stone, IAEA, INDC(NDS)-0833, 2021). A site's number counts its element's sites in the structure's order.", "Spin–orbit coupling is left out, which can move the gradients at and beside Ta. In our tests it moved some heavy elements' by next to nothing, and Bi's in Bi₂Se₃ by over half.", "The gradients are those of the magnetic state, whose order, uneven filling of the orbitals or slight distortion can give a site a gradient or an asymmetry that the structure's symmetry forbids. Where it makes a site's atoms differ, the largest is given. An NQR line leaves out the hyperfine field of that order, which would split it."], "caution": "Some of these results are doubtful; see the notes after them.", "structure": {"cell": {"a": 10.066, "c": 5.007}, "sites": [["Ta", "16k", 0.0781, 0.2226, 0], ["V", "4b", 0, 0.5, 0.25], ["Ge", "4a", 0, 0, 0.25], ["Ge", "8h", 0.1596, 0.6596, 0]], "relaxed_in": "r²SCAN", "starting_structure": "a calculated one from the Alexandria database"}, "values": {"sites": {"Ta": {"Vzz_1e21_V_per_m2": 6.54, "asymmetry": 0.57, "isotope": "181Ta", "quadrupole_coupling_size_MHz": 501, "highest_NQR_line_MHz": 104}, "V": {"Vzz_1e21_V_per_m2": -5.05, "asymmetry": 0.0, "Vzz_axis": "along c (towards a neighbouring V)", "isotope": "51V", "quadrupole_coupling_size_MHz": 6.34, "highest_NQR_line_MHz": 1.36}, "Ge1": {"Vzz_1e21_V_per_m2": 9.91, "asymmetry": 0.0, "isotope": "73Ge", "quadrupole_coupling_size_MHz": 47.0, "highest_NQR_line_MHz": 7.83}, "Ge2": {"Vzz_1e21_V_per_m2": 6.92, "asymmetry": 0.34, "isotope": "73Ge", "quadrupole_coupling_size_MHz": 32.8, "highest_NQR_line_MHz": 5.41}}}, "ground_state": {"method": "r²SCAN", "program": "dft", "energy_above_hull_meV_per_atom": 10, "magnetic_order": "antiferromagnetic"}, "notes_on_the_results": {"notes": ["By Löwdin's projections, V's d orbitals hold 3.96 electrons, and dxy + dx²−y² − (dxz + dyz)/2 − dz² is −0.23, with z along the axis of Vzz. These counts move charge from anions to cations, so they compare only between sites with like neighbours, and to about 0.03 electron. A positive imbalance makes Vzz more positive, but uneven p orbitals, which aren't counted, often outweigh it.", "At Ta, Ge1 and Ge2, a coarser mesh of k-points may change the gradient by up to a quarter, or by 0.04 × 10²¹ V/m² where it is small.", "The remaining notes are on the crystal's structure and ground state.", "Only some starts reach its moments, and DFT often gives such a metal moments that the real one lacks, so this one's may not be real."]}, "run_times": {"this_property": ["r²SCAN single point with electric field gradients, 2 runs (16 atoms, spin-polarised): 73 s (360 k-points) and 3.1 min (1,029 k-points) on 16 vCPUs (AMD EPYC).", "r²SCAN single point (16 atoms, 360 k-points, spin-polarised): 85 s on 16 vCPUs (AMD EPYC).", "Together these used 91 vCPU-minutes."]}}